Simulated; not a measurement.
{"formula": "SrCa2Te3", "space_group": "Immm", "property": "point defect", "of": {"defect": "Ca vacancy"}, "method": {"name": "HSE06 supercell at one k-point, with the atoms held where r²SCAN+rVV10 left them after a search in PBEsol, and corrected for its size", "program": "VASP 6.6.1, with our DFT code for the band gap and the permittivities, and pydefect 0.10.1 for the correction", "known_error": "This sort of defect wasn't checked systematically, but donors' levels deeper than 0.1 eV were 0.3 eV from measured ones on average, and anion vacancies' 0.5 eV; it binds localised holes less deeply than our study in r²SCAN, by up to 2 eV in the widest gaps."}, "notes": ["Charges from +4 to −2 were calculated, in a supercell of 48 atoms whose images lie 11.2 Å apart. There, at one mean-value k-point, away from Γ, VASP relaxed 53 defect structures with PBEsol, and then, with r²SCAN+rVV10, the best at each charge that the defect held. A relaxation stops, often at its first step in the second functional, once it is predicted to gain under 4 meV more in the first or 8 meV in the second, and that gain is counted. One that runs out of steps may have up to 50 meV left. The size correction (after Kumagai and Oba) uses a static permittivity of 11.0 to 11.6 by axis.", "At a charge of 0 or above, the vacancy's holes can bond the anions around it in many ways. So further starting structures brought those anions together, or moved one towards the empty site. The most promising new structures, if any, were also relaxed in r²SCAN+rVV10, and count where it finds them clearly lower. A still lower one isn't ruled out.", "The remaining notes are on the crystal's structure and ground state.", "The gap in r²SCAN+rVV10 is typically 20 to 30% too narrow, by our tests.", "With spin–orbit coupling a gap in r²SCAN+rVV10 is usually too narrow, so it needn't be nearer the real one than the gap without."], "caution": "Some of these results are doubtful; see the notes after them.", "values": {"host_band_gap_eV": 2.33, "stable_charges": [2, -2], "transition_levels": [{"charges": "+2/-2", "above_valence_band_eV": 0.42, "below_conduction_band_eV": 1.9}]}, "structure": {"cell": {"a": 4.561, "b": 6.472, "c": 13.688}, "sites": [["Sr", "2a", 0, 0, 0], ["Ca", "4i", 0, 0, 0.3345], ["Te", "2d", 0.5, 0, 0.5], ["Te", "4j", 0.5, 0, 0.1738]], "relaxed_in": "r²SCAN+rVV10", "starting_structure": "a calculated one from the Alexandria database"}, "ground_state": {"method": "r²SCAN+rVV10", "program": "our DFT code", "energy_above_hull_meV_per_atom": 11, "magnetic_order": "none"}, "notes_on_the_results": {"notes": ["VASP then ran HSE06 on seven of the defect's structures and on the perfect cell, with the atoms held. Those are the states that were stable in r²SCAN or might become so, and the hybrid hasn't tested any other charge. The valence-band top is the perfect cell's highest level, moved by r²SCAN's step from its k-point to the true top, and the gap of 2.3 eV is HSE06's by our DFT code. These values leave out spin–orbit coupling, which narrows the ground state's gap by 0.27 eV.", "As the Fermi level rises through the gap, the defect's charge goes from +2 to −2. (+2/−2) lies 0.42 eV above the valence-band top and 1.90 eV below the conduction-band bottom. It takes more than one electron at once (negative U), and there the charge +1 lies 0.54 eV higher, 0 lies 0.21 eV higher and −1 lies 0.12 eV higher.", "Counting from the valence-band top, the study from r²SCAN+rVV10's energies, in the same gap, has (+2/−1) unsettled at 0.28 eV; (−1/−2) at 0.56 eV. That study's energy at a charge of −1 isn't plain r²SCAN's, whose self-interaction tends to spread a carrier. The trapped hole's energy is taken from its orbital, as calculated in the same structure without that carrier. Not all of that study's levels are settled.", "At a charge of −2, its 6 nearest Te (at first 3.17 to 3.24 Å away) move about 0.05 Å outwards. At a charge of +2, one Te atom nearby moves 2.6 Å, into the empty site, and then has 4 Te at 3.03 to 3.12 Å.", "With self-interaction taken out, the study in r²SCAN traps a hole 0.56 eV from the valence-band top, at a charge of −1. Methods can differ by half an eV or more on such a carrier, even on one structure.", "At a charge of +2 it has in effect become Te on Ca's site beside a vacancy of Te. No barrier to that change was calculated, so a plain vacancy may persist, with other levels. Only the nearest neighbours are listed, so longer bonds may be left out."]}, "run_times": {"this_property": ["Our DFT code, r²SCAN single point, 2 runs (6 atoms): 6 s (48 k-points) and 11 s (192 k-points) on 4 vCPUs (AMD EPYC).", "Our DFT code, r²SCAN single point with band energies, 3 runs (6 atoms, 48 k-points): from 11 s (bands at 18 k-points) to 15 s (bands at 38 k-points) on 4 vCPUs (AMD EPYC), summing to 39 s.", "Our DFT code, HSE06 single point with band energies (6 atoms, 48 k-points, bands at 2 k-points): 47 s on 16 vCPUs (Intel Xeon).", "Our DFT code, r²SCAN single point with band energies (6 atoms, 135 k-points, bands at 4 k-points): 7 s on 4 vCPUs (Intel Xeon).", "Our DFT code, r²SCAN DFPT Γ-point phonons, permittivity and Born charges with their ground state (6 atoms, 72 k-points, further k-points of its own for the field's response): 32 s on 16 vCPUs (Intel Xeon).", "pydefect, finite-size charge corrections, 60 runs: 1 to 5 s each on 4 vCPUs, summing to 2.7 min.", "Its runs, timed or not, include those on the perfect crystal, and the semilocal search for the defect's structures."]}}